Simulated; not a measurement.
{"formula": "KVAsI6", "space_group": "P312", "property": "refractive index and optical absorption", "method": {"name": "r²SCAN+U+rVV10 by independent particles, moved to HSE06's gap, without excitons, local fields, phonons or spin–orbit coupling", "program": "dft", "known_error": "We have no test on magnets, and in our tests on 54 other crystals with direct gaps over 1.2 eV, it missed the refractive index measured below the gap by 3% on average."}, "notes": ["In a magnet one shift for all transitions is crude, and those within an ion's own shell, which colour many such crystals, are missing. If p, d or f levels of I form a band edge, spin–orbit coupling mixes them, which can brighten a weak or forbidden transition, though not one that parity forbids.", "Spin–orbit coupling, which is left out, narrows the band gap by an estimated 0.11 eV, and may move the onsets by as much.", "The onsets share the error of HSE06's gap. In our tests on 44 magnetic insulators of 3d metals, HSE06 missed the measured gap, mostly an edge of absorption, by 0.7 eV on average, and was usually too wide.", "The remaining notes are on the crystal's structure and ground state.", "In our tests on five chlorides and bromides, the gap in r²SCAN with a U was up to 1.5 eV too narrow.", "With spin–orbit coupling a gap in r²SCAN+U+rVV10 is usually too narrow, so it needn't be nearer the real one than the gap without.", "r²SCAN+U+rVV10 can choose the wrong magnetic order, or give one to a crystal that really has none."], "caution": "Some of these results are doubtful; see the notes after them.", "structure": {"cell": {"a": 7.374, "c": 7.461}, "sites": [["K", "1a", 0, 0, 0], ["V", "1d", "1/3", "2/3", 0.5], ["As", "1f", "2/3", "1/3", 0.5], ["I", "6l", 0.0025, 0.3695, 0.7207]], "relaxed_in": "r²SCAN+U+rVV10 (U = 1 eV on V)", "starting_structure": "a calculated one from the Alexandria database"}, "values": {"refractive_index_at_long_wavelengths": 2.34, "electronic_permittivity": 5.46, "refractive_index_at_589_nm": 2.57, "refractive_index_at_589_nm_by_polarisation": {"across c": 2.63, "along c": 2.45}, "birefringence_at_long_wavelengths": 0.106, "birefringence_at_589_nm": 0.173, "abbe_number": null, "onset_of_direct_absorption_at_1_per_μm_eV": 2.64, "onset_above_band_gap_eV": 0.1, "onset_of_direct_absorption_at_10_per_μm_eV": 2.8, "direct_absorption_at_589_nm_per_μm": 0, "efficiency_of_an_ideal_solar_cell_0.5_μm_thick_by_direct_absorption_percent": 9.7}, "ground_state": {"method": "r²SCAN+U+rVV10", "program": "dft", "energy_above_hull_meV_per_atom": 42, "magnetic_order": "antiferromagnetic"}, "notes_on_the_results": {"notes": ["Every transition is moved up by 0.64 eV, which makes the least direct gap 2.60 eV, as in HSE06. The band gap in HSE06 is 2.54 eV, and without phonons nothing is absorbed between the two.", "The transition across r²SCAN+U+rVV10's least direct gap is weak: its Kane energy 2|p|²/m is 0.06 eV, as a mean over polarisations (0.05 across c and 0.07 along c). The first transition at that point whose mean Kane energy is 1 eV or more lies 1.01 eV higher.", "The polarisations' onsets lie close together: their spread, from where one reaches 1 per μm to where all do, is 0.05 eV.", "Up to 10 eV, the mean ε₂, smoothed by 0.1 eV, has peaks of 2.4 at 2.9 eV, 11 at 3.8 eV, 3.5 at 6.5 eV and 5.4 at 8.4 eV.", "The mean index rises by 0.3081 from 656 to 486 nm, for an Abbe number of 5.1, which doesn't count, since the crystal absorbs at or near those wavelengths.", "Sunlight (AM1.5G) offers 5.7 mA/cm² above the band gap of 2.54 eV, of which a film 500 nm thick on a mirror, with no reflection at its front, absorbs 4.7 by direct transitions. With only the radiative loss of a perfect absorber with that gap, a film's efficiency would be 9.7%.", "The order of its spins splits polarisations that the given structure makes alike, so the spread of the onsets is unsure, and the birefringence may owe something to that order.", "The remaining notes are on the crystal's structure and ground state.", "The spins lie 7.4 Å or more apart and hardly couple, so they would be paramagnetic at all but the lowest temperatures.", "The ground state's band edges weren't searched for again with spin–orbit coupling, so its gap with that may be too wide."]}, "run_times": {"this_property": ["HSE06 single point with band energies (18 atoms, 12 k-points, bands at 9 k-points, spin-polarised): 4.1 min on 32 vCPUs (Intel Xeon).", "r²SCAN+U+rVV10 single point with independent-particle optics (18 atoms, 90 k-points, 267 bands, k·p interpolation between the k-points, spin-polarised): 5.3 min on 16 vCPUs (Intel Xeon).", "r²SCAN+U+rVV10 single point with independent-particle optics (18 atoms, 90 k-points, 1 k-point for the optics, 49 empty bands, spin-polarised): 2.5 min on 16 vCPUs (Intel Xeon).", "Together these used 4.2 vCPU-hours."]}}